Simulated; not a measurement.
{"formula": "YIrGa4Al", "space_group": "P4/mmm", "property": "Mössbauer parameters", "of": {"nucleus": "193Ir"}, "method": {"name": "r²SCAN", "program": "dft", "known_error": "In our tests its isomer shifts missed 7 measured ones by 0.12 mm/s on average, of a range of 2.5, but none was in an alloy."}, "notes": ["The parameters are for atoms at rest. They are calculated with harder PAW data than usual. Velocities are for the γ ray of 73 keV.", "The isomer shift is against Ir metal, from the density at the nucleus by a straight line that is fitted to the measured shifts of 7 sites. So few sites make the known error itself unsure, and five of them are complex ions, which we calculated in salts of our own choice. We have compared this nucleus's splitting with measurement in only one oxide, where they agreed.", "Spin–orbit coupling is left out, which can move the gradients at and beside Ir. In our tests it moved some heavy elements' by next to nothing, and Bi's in Bi₂Se₃ by over half."], "caution": "Some of these results are doubtful; see the notes after them.", "structure": {"cell": {"a": 4.323, "c": 6.777}, "sites": [["Y", "1a", 0, 0, 0], ["Ir", "1b", 0, 0, 0.5], ["Ga", "4i", 0, 0.5, 0.3026], ["Al", "1c", 0.5, 0.5, 0]], "relaxed_in": "r²SCAN", "starting_structure": "a calculated one from the Open Quantum Materials Database"}, "values": {"sites": {"Ir": {"isomer_shift_mm_per_s": -0.1, "quadrupole_splitting_mm_per_s": null}}}, "ground_state": {"method": "r²SCAN", "program": "dft", "energy_above_hull_meV_per_atom": 92, "magnetic_order": "none"}, "notes_on_the_results": {"notes": ["At Ir the quadrupole splitting comes out as 0.49 mm/s in size. That isn't given as a value, since a coarser mesh of k-points changes it by 0.13 mm/s."]}, "run_times": {"this_property": ["r²SCAN single point with electric field gradients (7 atoms, 3,072 k-points, 800 eV cutoff): 30 s on 16 vCPUs (AMD EPYC).", "r²SCAN single point with electric field gradients (7 atoms, 1,452 k-points, 800 eV cutoff): 51 s on 4 vCPUs (AMD EPYC).", "Together these used 11 vCPU-minutes."]}}